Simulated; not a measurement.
{"property": "binding of a point defect to a dislocation", "host": "Si", "host_structure": "diamond-cubic", "dislocation": "Frank partial of interstitial type", "burgers_vector": "1/3⟨111⟩, 3.14 Å long", "line": "⟨110⟩", "fault_plane": "{111}", "form": "5/7 ring, with every atom fourfold (rings as seen along the line)", "defect": "Bi in place of Si", "series": ["Substitutes for Si, and its vacancy, at the Frank partial of interstitial type in Si, by defect", "Bi in place of Si at the dislocations of Si, by dislocation", "Substitutional Bi at the Frank partial of interstitial type in diamond-cubic elements, by host"], "definition": "The defect's energy in the perfect crystal less that at its best place found at the core, each over the same cell without it, so that a positive value means attraction. The defect is defined by the atoms added and removed, and may take any shape. The main value has the Fermi level at the middle of each method's own gap, and on each side the charge that HSE06 makes stable there, among those found. The cores' own bands keep their filling.", "cell": "A periodic cell of 624 atoms, 15.4 Å long along the line, has two straight dislocations of opposite sign, joined by a ribbon of extrinsic stacking fault. Each lies 19 Å from the nearest other, and the cell was strained to cancel its mean stress, except along the line. One dislocation takes the defect.", "method": "Plane-wave PAW DFT in our DFT code, at 0 K, with no vibrations or spin–orbit coupling. Every run has a cutoff of 330 eV (the middle of its fade, and below the program's default for many elements) and Gaussian smearing of 0.01 eV. r²SCAN relaxed the structures, at its own lattice. The values in HSE06 and a dielectric-dependent r²SCAN hybrid (8.5% exact exchange, which is 1/ε∞ in r²SCAN) are single points on those. Each supercell's energy follows our DFT code's search for lower electronic states, magnetic ones included. The reference is a perfect supercell of 576 atoms with the same length along the line. Forces are under 0.02 eV/Å, at the k-point (¼, ¼, ¼). Charged cells have Kumagai and Oba's correction, with r²SCAN's static permittivity (a mean of 11.7), and the two cells are aligned by the potential at the atoms farthest from the cores. A charge counts only where our own test finds its carriers bound to the defect, and not spread through the cell or along a core. A carrier that only a hybrid's own relaxation would trap is missed.", "search": "At the core the learned potential PET-MAD made 66 relaxations, from unlike sites and from random leaps. At each charge of the main search another learned potential relaxed 46 starts. DFT relaxed 11 structures: the lowest of those and some sites picked for their strain or bonding, and at other charges its own lowest and some with a bond opened. The perfect crystal was searched likewise, with 3 in DFT.", "known_errors": "This kind of calculation missed its small check against measurements. In Si, r²SCAN binds neutral O 44% and neutral B 90% more strongly than measured, and neutral Au 53% more weakly, though measurements average over sites. A weaker check of sites, mostly against images of nitride alloys, passed with 9 of 10: in eight cases in GaN, AlN and diamond (four from one experiment) r²SCAN puts the solute on the observed side of the core, as its size alone would, and in GaN it picks the dislocation that gathers more Al, but not the one that gathers more Mg. Binding energies in other hosts, and the charge levels, are unchecked. In 15 repeats, a cell with 1.8 times the atoms changed r²SCAN's binding by 0.025 eV (3%) on average, and by up to 0.08 eV (20%) for a charged dopant in GaAs. In 5, a longer line changed it by 0.016 eV (1%) on average. In 29 random cases, two searches from different seeds, one twice as wide and neither with exchanges of atoms, gave main values within 0.05 eV in 25. For a vacancy and an interstitial in SiC they differed by 0.6 and 0.7 eV (19 and 66%). In 6 cases the energy at some charge differed by over 0.1 eV, so the other charges and the levels are less sure. On 67 bindings in 14 semiconductors, r²SCAN in VASP differed by 0.024 eV (2%) on average, and at most by 0.18 eV (43%), for Cu in InP. That leaves out five in which VASP ended in another spin state, and those in which it gave no value. In 58 tests of r²SCAN, PBEsol and RPBE on small cells, these settings gave forces within 0.5% of those at 600 eV with the default cores.", "charge": {"at_the_core": 1, "in_the_perfect_crystal": 1}, "binding_energy_eV": {"r²SCAN": 0.78, "HSE06": 0.72, "dielectric-dependent r²SCAN hybrid": 0.76}, "agreement": "All find attraction. They span 0.06 eV, or 8% of their mean size.", "by_charge": {"+1": {"r²SCAN at the core": "4 Si at 2.66–2.82 Å, 0.0 μB", "r²SCAN in the perfect crystal": "4 Si at 2.62 Å, 0.0 μB", "binding_eV": {"r²SCAN": 0.78, "HSE06": 0.72}}, "0": {"r²SCAN at the core": "4 Si at 2.67–2.84 Å, 1.0 μB", "r²SCAN in the perfect crystal": "leaves electrons in a band"}, "−1": {"r²SCAN at the core": "4 Si at 2.67–2.84 Å, 0.0 μB, but not stable while the clean core is neutral, so the core itself may hold these carriers", "r²SCAN in the perfect crystal": "leaves electrons in a band"}}, "charge_levels": {"about": "Transitions between the charges that count, in eV above the perfect crystal's valence edge, so with no shallow, hydrogen-like ones. HSE06 has only the charges that r²SCAN makes stable in or near its gap, at the core or in the crystal. The core's are given only within the window in which the clean core stays neutral, as judged by the clean array's bands and by opening a bond to trap two carriers.", "r²SCAN": {"crystal's_gap": 0.77, "in_the_perfect_crystal": "none found", "window": [0.16, 0.42], "at_the_core": "none found", "binding_eV_with_the_Fermi_level_at_the_window's_ends": [0.78, 0.8]}, "HSE06": {"crystal's_gap": 1.15, "in_the_perfect_crystal": "none found", "window": [0.19, 0.8], "at_the_core": {"+1/0": 0.72}, "binding_eV_with_the_Fermi_level_at_the_window's_ends": [0.72, 0.8]}}, "by_place": {"about": "r²SCAN's binding at each unlike place that it relaxed, with the charge +1 there and in the perfect crystal.", "columns": ["x from the core's middle (Å)", "y", "the clean site's volume (% over the crystal's)", "nearest atoms", "binding (eV)"], "rows": [[-2.7, 2.3, 10.2, "4 Si at 2.66–2.82 Å", 0.78], [-3.0, -0.1, 4.7, "4 Si at 2.65–2.82 Å", 0.65], [-1.9, -1.2, 5.0, "4 Si at 2.64–2.74 Å", 0.52], [0.1, -0.4, -2.9, "4 Si at 2.60–2.70 Å", 0.22], [8.2, 10.1, 0.0, "4 Si at 2.61–2.64 Å", 0.03, "between the dislocations"], [3.0, 0.8, -11.9, "4 Si at 2.54–2.60 Å", -0.53]]}, "structures_in_r²SCAN": {"about": "Of the main states. Atoms are given in Å from the guest, with z along the line, and at the core y normal to {111}. The crystal's nearest neighbours are 2.36 Å apart. A Löwdin charge depends on its basis, and suits only a comparison of the two places.", "clean_core": {"period_ang": 3.85, "in_7.70_ang_of_line": {"rings_of_3_4_5_or_7_atoms": {"5": 4, "7": 6}, "atoms_without_their_four_usual_neighbours": {}}, "shortest_and_longest_bonds_ang": {"Si–Si": [2.26, 2.54]}, "least_and_greatest_bond_angle_deg": [86, 133]}, "at_the_core": {"ang_from_the_core's_middle": 3.6, "side": "away from the extra half-plane (stretched)", "clean_site's_Voronoi_volume_percent_over_the_crystal's": 10.2, "clean_site's_neighbours": {"Si": 4}, "electron's_potential_energy_at_the_clean_site_over_the_far_atoms'_eV": -0.41, "nearest_atoms": "4 Si at 2.66–2.82 Å", "ang_off_its_site": 0.13, "host_atoms_that_moved_over_0.3_bonds": 0, "Lowdin_charge_e": 0.25, "moment_added_to_the_cell_muB": 0.0, "charge_correction_eV": 0.06, "atoms": ["Bi 0.00 0.00 0.00", "Si -1.35 0.93 2.09", "Si -1.36 0.95 -2.10", "Si 2.24 1.59 -0.19", "Si -0.23 -2.79 0.36", "Si 3.26 0.92 1.76", "Si -0.08 0.09 -3.88", "Si -0.08 0.08 3.90", "Si 3.40 -1.39 1.37", "Si 0.85 -3.52 -1.56", "Si 2.87 -2.66 -0.61", "Si 3.27 0.93 -2.17", "Si -1.28 3.35 1.88", "Si -3.56 0.01 -1.92", "Si -3.56 0.01 1.96", "Si -1.28 3.36 -2.00", "Si -2.53 -3.26 0.18"]}, "in_the_perfect_crystal": {"nearest_atoms": "4 Si at 2.62 Å", "ang_off_its_site": 0.0, "host_atoms_that_moved_over_0.3_bonds": 0, "Lowdin_charge_e": 0.31, "moment_added_to_the_cell_muB": 0.0, "charge_correction_eV": 0.07, "atoms": ["Bi 0.00 0.00 0.00", "Si 1.24 -0.88 -2.14", "Si 1.24 -0.88 2.14", "Si -2.47 -0.88 0.00", "Si 0.00 2.62 0.00", "Si -0.01 0.01 -3.91", "Si -0.01 0.01 3.91", "Si -3.39 0.01 -1.97", "Si -3.39 0.01 1.97", "Si -2.25 -3.21 0.00", "Si -1.13 3.19 -1.97", "Si -1.13 3.19 1.97", "Si 3.40 0.01 -1.95", "Si 1.13 -3.21 -1.95", "Si 2.27 3.19 0.00", "Si 3.40 0.01 1.95", "Si 1.13 -3.21 1.95"]}}, "run_times": ["r²SCAN relaxation of the host alone in the dipole's cell, with a search for lower electronic states, in our DFT code (624 atoms): 403 s on 32 vCPUs (AMD EPYC).", "a search of a defect's sites and shapes, with the learned potential PET-MAD, 2 runs (576 to 624 atoms): 160 to 261 s each on 16 vCPUs (AMD EPYC).", "r²SCAN relaxation of the defect in the dipole's cell, with a search for lower electronic states, in our DFT code, 11 runs (624 atoms): 29 to 70 s each on one H100.", "relaxations with a learned potential, and not DFT, 6 runs (576 to 624 atoms): 2 to 10 s each on one shared H100.", "HSE06 single point of the defect in the dipole's cell, with a search for lower electronic states, in our DFT code, 3 runs (624 atoms): 53 to 207 s each on one H100.", "HSE06 single point of the host alone in the dipole's cell, with a search for lower electronic states, in our DFT code (624 atoms): 51 s on one H200.", "r²SCAN relaxation of carriers that the clean core traps, in the dipole's cell, with a search for lower electronic states, in our DFT code, 2 runs (624 atoms): 420 to 443 s each on 32 vCPUs (AMD EPYC).", "dielectric-dependent r²SCAN hybrid single point of the defect in the dipole's cell, with a search for lower electronic states, in our DFT code (624 atoms): 72 s on one H100.", "dielectric-dependent r²SCAN hybrid single point of the host alone in the dipole's cell, with a search for lower electronic states, in our DFT code (624 atoms): 70 s on one H100.", "r²SCAN relaxation of the host alone in the perfect supercell, with a search for lower electronic states, in our DFT code (576 atoms): 321 s on 32 vCPUs (AMD EPYC).", "r²SCAN relaxation of the defect in the perfect supercell, with a search for lower electronic states, in our DFT code, 3 runs (576 atoms): 30 to 76 s each on one H100.", "HSE06 single point of the defect in the perfect supercell, with a search for lower electronic states, in our DFT code (576 atoms): 53 s on one H100.", "HSE06 single point of the host alone in the perfect supercell, with a search for lower electronic states, in our DFT code (576 atoms): 47 s on one H100.", "dielectric-dependent r²SCAN hybrid single point of the defect in the perfect supercell, with a search for lower electronic states, in our DFT code (576 atoms): 66 s on one H100.", "dielectric-dependent r²SCAN hybrid single point of the host alone in the perfect supercell, with a search for lower electronic states, in our DFT code (576 atoms): 56 s on one H200."]}